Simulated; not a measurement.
{"formula": "RaAm(CO3)2F", "space_group": "R-3m", "property": "refractive index and optical absorption", "method": {"name": "r²SCAN by independent particles, moved to HSE06's gap, without excitons, local fields, phonons or spin–orbit coupling", "program": "dft", "known_error": "We have no test on magnets, and in our tests on 54 other crystals with direct gaps over 1.2 eV, it missed the refractive index measured below the gap by 3% on average."}, "notes": ["Spin–orbit coupling, which is left out, splits a partly filled f shell, and may change the gap and this spectrum markedly.", "The onsets share the error of HSE06's gap. We have no test on such magnets, and in our tests on four magnetic dioxides of actinides HSE06 missed the measured gap by 0.3 eV on average.", "Coordinates of k are in the reciprocal axes of the conventional cell.", "The remaining notes are on the crystal's structure and ground state.", "Nearly all the compounds of Am and Ra from which the hull is built are copies of like elements' compounds, so a missing competing phase is likelier than usual.", "A partly filled 5f shell has several states in r²SCAN, and a calculation can end in one that is up to 0.1 eV per atom above the lowest, with another gap and another ranking of the magnetic orders. In our tests against measurement, r²SCAN bound trivalent americium too weakly, by about 0.8 eV for each Am atom, and tetravalent by 0.4. So it can make americium divalent where it really isn't.", "The ground state's moments on americium are the spins alone, without the orbital moments that spin–orbit coupling brings. In trivalent americium, the usual kind, the orbital moment cancels the spin, so americium may really have no moment.", "r²SCAN puts the filled 5f levels of americium too high and the empty ones too low, so the real gap may be much wider than r²SCAN's, as it was by 1.5 to 2 eV in our tests of three dioxides.", "With spin–orbit coupling a gap in r²SCAN is usually too narrow, so it needn't be nearer the real one than the gap without.", "r²SCAN can choose the wrong magnetic order, or give one to a crystal that really has none."], "caution": "Some of these results are doubtful; see the notes after them.", "values": {"refractive_index_at_long_wavelengths": 1.74, "electronic_permittivity": 3.01, "refractive_index_at_589_nm": 1.76, "refractive_index_at_589_nm_by_polarisation": {"across c": 1.82, "along c": 1.64}, "birefringence_at_long_wavelengths": 0.18, "birefringence_at_589_nm": 0.217, "abbe_number": 26, "onset_of_direct_absorption_at_1_per_μm_eV": 3.39, "onset_above_band_gap_eV": 0.17, "onset_of_direct_absorption_at_10_per_μm_eV": 3.39, "direct_absorption_at_589_nm_per_μm": 0, "efficiency_of_an_ideal_solar_cell_0.5_μm_thick_by_direct_absorption_percent": 1.5}, "structure": {"cell": {"a": 5.069, "c": 38.953}, "sites": [["Ra", "3a", 0, 0, 0], ["Ra", "3b", 0, 0, 0.5], ["Am", "6c", 0, 0, 0.2454], ["C", "6c", 0, 0, 0.1057], ["C", "6c", 0, 0, 0.3748], ["O", "18h", 0.1459, 0.8541, 0.1049], ["O", "18h", 0.1463, 0.8537, 0.3739], ["F", "6c", 0, 0, 0.1854]], "relaxed_in": "r²SCAN", "starting_structure": "a guess, made by putting other elements into another crystal's structure, with its cell estimated from like compounds, by learned potentials and a fit to DFT's volumes"}, "ground_state": {"method": "r²SCAN", "program": "dft", "energy_above_hull_meV_per_atom": 0, "magnetic_order": "ferromagnetic", "kind_of_order_is_decided_in_this_method": false}, "notes_on_the_results": {"notes": ["Every transition is moved up by 2.70 eV, which makes the least direct gap 3.39 eV, as in HSE06. The band gap in HSE06 is 3.22 eV, and without phonons nothing is absorbed between the two.", "The transition across r²SCAN's least direct gap, at the zone-boundary point k = (0, 0.5, 1), is forbidden or nearly so: its Kane energy 2|p|²/m is under 0.01 eV. No transition at that point up to 3.0 eV higher has a mean Kane energy of 1 eV. But absorption is strong just above that gap, so the transition across the least direct gap doesn't describe the edge.", "Some polarisation reaches 1 per μm at 3.39 eV, but from 5.28 to 5.80 eV none does, and only at 5.85 eV do they all. By axis, it is first reached at 3.39 eV across c and 4.97 eV along c. In between, the strongest absorption falls back to 0.00 per μm, at 5.44 eV.", "Up to 10 eV, the mean ε₂, smoothed by 0.1 eV, has peaks of 1.5 at 3.5 eV, 0.60 at 6.0 eV, 0.53 at 7.6 eV and 0.81 at 8.4 eV.", "The shift exceeds the gap that it corrects, so the strength of the absorption near the edge is uncertain. Where that absorption is strong, the index is uncertain too, even at long wavelengths. In a magnet one shift for all transitions is crude, and those within an ion's own shell, which colour many such crystals, are missing. Its magnetic order, with its orbitals, has less symmetry than the given structure, and so adds to any difference between polarisations. Domains, or warmth, would average that part out. Local fields, which are strong in a molecule or a molecular ion, would lower the index most along its bonds, and can halve the birefringence, though they hardly changed a carbonate's. With Am, spin–orbit coupling could lower the edge by anything from almost nothing to about 1.2 eV, and no value from this spectrum is corrected for that. If p, d or f levels of Am form a band edge, spin–orbit coupling mixes them, which can brighten a weak or forbidden transition, though not one that parity forbids, and can shrink the spread between polarisations. r²SCAN misplaces the f levels of Am, so the transitions from or to them are unreliable.", "The order of its spins splits polarisations that the given structure makes alike, so the spread of the onsets is unsure, and the birefringence may owe something to that order.", "A weaker band lies below the main absorption, and the onset at 1 per μm may be either's.", "The remaining notes are on the crystal's structure and ground state.", "The magnetic order is undecided, since the lowest states are too close to rank with confidence.", "A distortion to a lower symmetry strains the crystal by up to 0.4% and shifts atoms by up to 0.04 Å, which is averaged out in the structure that is given."]}, "run_times": {"this_property": ["HSE06 single point with band energies, 2 runs (22 atoms, 30 k-points, bands at 5 k-points, spin-polarised): 40 to 43 min each on 32 vCPUs (Intel Xeon).", "PBEsol+U single point, 2 runs (22 atoms, 9 k-points, spin-polarised): 15 to 55 s each on 4 vCPUs.", "PBEsol+U search for the lowest filling of the orbitals (22 atoms, 9 k-points, spin-polarised, light settings): 2.1 min on 4 vCPUs (Intel Xeon).", "r²SCAN single point with independent-particle optics, 2 runs (22 atoms, 144 k-points, spin-polarised): 3.1 min (1 k-point for the optics, 63 empty bands) and 9.2 min (98 empty bands, k·p interpolation between the k-points) on 16 vCPUs.", "Together these used 48 vCPU-hours."]}}